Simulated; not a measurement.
{"formula": "Cs2Pb3S4", "space_group": "C2/c", "property": "electric field gradients and quadrupole couplings", "method": {"name": "r²SCAN+rVV10", "program": "dft", "known_error": "In our tests on 74 crystals, 83 quadrupole couplings of various elements lay typically 10% from the measured ones, and within 25% four times in five, though small ones can be far off."}, "notes": ["The gradients are for atoms at rest. Vzz is the tensor's principal value of largest size. A coupling is the size of eQVzz/h, for the isotope's tabulated quadrupole moment Q (Stone, IAEA, INDC(NDS)-0833, 2021). A site's number counts its element's sites in the structure's order.", "Spin–orbit coupling is left out, which can move the gradients at and beside Pb. In our tests it moved some heavy elements' by next to nothing, and Bi's in Bi₂Se₃ by over half.", "We haven't compared a gradient at Pb1 and Pb2 with measurement, so the known error doesn't cover it.", "The remaining notes are on the crystal's structure and ground state.", "Without spin–orbit coupling, the gap in r²SCAN+rVV10 of a compound of Pb, Bi or Po can be far wider than the real one, as it is in PbTe and Bi₂Te₃.", "With spin–orbit coupling a gap in r²SCAN+rVV10 is usually too narrow, so it needn't be nearer the real one than the gap without."], "caution": "Some of these results are doubtful; see the notes after them.", "values": {"sites": {"Cs": {"Vzz_1e21_V_per_m2": -5.73, "asymmetry": 0.52, "isotope": "133Cs", "quadrupole_coupling_size_MHz": 0.475, "highest_NQR_line_MHz": 0.099}, "Pb1": {"Vzz_1e21_V_per_m2": 30.7, "asymmetry": 0.11}, "Pb2": {"Vzz_1e21_V_per_m2": -22.9, "asymmetry": 0.46}, "S1": {"Vzz_1e21_V_per_m2": 7.21, "asymmetry": 0.52, "Vzz_axis": "towards a neighbouring Pb", "isotope": "33S", "quadrupole_coupling_size_MHz": 12.1, "highest_NQR_line_MHz": 6.31}, "S2": {"Vzz_1e21_V_per_m2": 5.58, "asymmetry": 0.94, "Vzz_axis": "towards a neighbouring Pb", "isotope": "33S", "quadrupole_coupling_size_MHz": 9.37, "highest_NQR_line_MHz": 5.34}}}, "structure": {"cell": {"a": 12.112, "b": 12.524, "c": 7.935, "beta": 96.33}, "sites": [["Cs", "8f", 0.1552, 0.1057, 0.1352], ["Pb", "4e", 0, 0.6988, 0.25], ["Pb", "8f", 0.1304, 0.3791, 0.4215], ["S", "8f", 0.1082, 0.3773, 0.085], ["S", "8f", 0.1167, 0.1714, 0.5694]], "relaxed_in": "r²SCAN+rVV10", "starting_structure": "a calculated one from the Alexandria database"}, "ground_state": {"method": "r²SCAN+rVV10", "program": "dft", "energy_above_hull_meV_per_atom": 64, "magnetic_order": "none"}, "notes_on_the_results": {"notes": ["By Löwdin's projections, S1's p orbital along the axis of Vzz holds 1.42 electrons, and the two across it 1.63 each on average; S2's p orbital along the axis of Vzz holds 1.44 electrons, and the two across it 1.62 each on average. These counts move charge from anions to cations, so they compare only between sites with like neighbours, and to about 0.03 electron. In our tests such counts followed large changes of a gradient, but not always those of about 10%.", "Where the asymmetry is near 1, Vzz's sign and axis say little."]}, "run_times": {"this_property": ["r²SCAN+rVV10 single point with electric field gradients (18 atoms, 75 k-points): 10 s on 16 vCPUs (Intel Xeon).", "r²SCAN+rVV10 single point (18 atoms, 75 k-points): 18 s on 16 vCPUs (Intel Xeon).", "Together these used 7.5 vCPU-minutes."]}}